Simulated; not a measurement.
{"formula": "LaInMo2O8", "space_group": "P-3m1", "property": "Bader charges", "method": {"name": "r²SCAN+U (U = 2.7 eV on Mo), with Bader's analysis of the density", "program": "our DFT code", "known_error": "In our tests on over 100 crystals, our DFT code's and VASP's mean charges of an element differed by 0.01 e in the median, and by about 0.3 e at most, in perchlorates, where our DFT code's match a calculation with all the electrons."}, "notes": ["Sites are numbered by element in the order of the structure's list, and are given only where an element's atoms differ by 0.05 e or more.", "A Bader charge is not an oxidation state: in a salt it's usually smaller, and in an alloy it also counts how the atoms share the space.", "Our own script averages the atoms' charges, and gives any maximum of the density on a bond between two like atoms of a non-metal or metalloid to those atoms.", "The remaining notes are on the crystal's structure and ground state.", "In our tests on oxides, the gap in r²SCAN with a U missed measured ones by 0.5 eV on average, and was about as often too wide as too narrow."], "values": {"mean_charges_e": {"La": 2.3, "In": 0.92, "Mo": 2.76, "O": -1.09}, "charges_of_unlike_sites_e": {"O1": -0.96, "O2": -1.14}, "mean_basin_volumes_Å3": {"La": 19.8, "In": 28.1, "Mo": 11.4, "O": 19.8}}, "structure": {"cell": {"a": 6.108, "c": 7.619}, "sites": [["La", "1a", 0, 0, 0], ["In", "1b", 0, 0, 0.5], ["Mo", "2d", "1/3", "2/3", 0.2798], ["O", "2d", "1/3", "2/3", 0.5054], ["O", "6i", 0.1739, 0.8261, 0.2026]], "relaxed_in": "r²SCAN+U (U = 2.7 eV on Mo)", "starting_structure": "a calculated one from the Open Quantum Materials Database"}, "ground_state": {"method": "r²SCAN+U", "program": "our DFT code", "energy_above_hull_meV_per_atom": 190, "magnetic_order": "none"}, "notes_on_the_results": {"notes": ["The basins leave out 7% of the cell, where the density is under 0.001 electrons per bohr³."]}, "run_times": {"this_property": ["Our DFT code, r²SCAN+U single point with Bader charges (12 atoms, 144 k-points): 19 s on 4 vCPUs (AMD EPYC)."]}}